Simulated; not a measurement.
{"material": "amorphous As₂₆Te₅₀Se₂₄", "nominal_atomic_percent": {"As": 26.0, "Se": 24.0, "Te": 50.0}, "how_its_cells_were_made": "A learned potential (a NEP) cooled 6 melts of about 100 atoms (starting temperature 1200 K) at 0.7 K/ps, under 0.3 GPa, and another, PET-MAD, annealed them. VASP, in r²SCAN+rVV10 without spin, then relaxed each glass's atoms and volume at 0 K. The melts were cooled under a load, which was chosen to bring six trial glasses near their measured densities. So fast a quench leaves more disorder than a real glass has, and the composition may really crystallise or unmix.", "cell": "Number 6 of 6. One cell's values scatter about the glass's.", "atoms_in_the_cell": {"As": 26, "Se": 24, "Te": 50}, "structure": {"method": "A learned potential's quench, last relaxed in r²SCAN+rVV10 by our DFT code.", "cubic_cell_side_angstrom": 14.715, "positions_angstrom": {"As": [[7.23, 10.33, 6.61], [1.6, 0.91, 12.16], [3.38, 3.07, 13.0], [13.77, 2.46, 11.84], [4.0, 12.96, 0.02], [10.36, 8.39, 8.19], [2.09, 9.03, 7.9], [8.28, 6.5, 11.91], [9.36, 4.48, 14.53], [10.76, 12.29, 3.25], [3.78, 6.19, 8.21], [1.18, 3.87, 7.17], [9.8, 13.37, 14.61], [11.44, 7.37, 12.08], [7.13, 2.51, 4.25], [1.61, 10.86, 6.29], [6.63, 14.2, 1.84], [9.27, 11.94, 10.02], [8.86, 8.38, 3.92], [9.31, 13.5, 6.45], [0.04, 7.99, 13.1], [8.71, 9.44, 1.62], [5.8, 2.85, 6.36], [3.93, 9.9, 9.29], [5.76, 6.26, 3.7], [12.92, 12.19, 6.44]], "Se": [[3.78, 7.97, 6.55], [4.36, 7.64, 10.08], [1.29, 6.03, 8.29], [11.0, 9.54, 0.91], [8.14, 6.19, 3.13], [11.75, 13.28, 1.28], [3.27, 8.62, 2.18], [11.74, 11.78, 9.93], [3.74, 11.91, 6.44], [5.38, 7.62, 1.68], [2.91, 4.25, 5.49], [10.86, 6.65, 9.78], [3.46, 14.3, 11.42], [4.31, 12.34, 2.35], [9.91, 14.34, 4.26], [13.6, 6.27, 11.89], [10.07, 4.83, 12.24], [6.65, 5.0, 6.8], [11.0, 14.21, 12.75], [6.69, 9.26, 4.5], [8.57, 11.71, 2.4], [7.94, 6.5, 14.3], [5.98, 0.41, 3.96], [5.19, 0.42, 0.17]], "Te": [[13.69, 8.54, 6.32], [5.14, 4.99, 13.64], [5.95, 13.75, 7.67], [2.15, 5.16, 1.54], [2.35, 10.97, 11.21], [10.32, 6.42, 6.4], [6.26, 11.86, 13.8], [2.77, 2.44, 8.72], [2.83, 9.83, 14.54], [13.95, 1.52, 5.56], [0.09, 9.45, 10.83], [0.23, 12.24, 8.09], [2.95, 14.35, 7.5], [14.16, 0.0, 10.9], [10.83, 3.81, 3.46], [6.35, 4.77, 11.11], [13.04, 5.87, 6.42], [13.63, 2.98, 2.68], [6.17, 12.84, 10.24], [11.86, 2.36, 13.71], [2.03, 4.58, 11.29], [5.09, 1.73, 11.44], [9.77, 10.91, 6.17], [11.4, 2.68, 5.89], [12.75, 3.57, 9.71], [5.51, 3.84, 2.64], [11.93, 10.19, 12.06], [2.6, 0.83, 4.98], [2.03, 13.22, 3.36], [2.41, 6.85, 12.99], [0.92, 0.12, 14.55], [9.09, 10.23, 12.05], [13.49, 4.33, 0.22], [7.71, 8.37, 8.32], [14.57, 12.44, 13.6], [1.81, 2.51, 2.14], [5.52, 9.25, 13.26], [11.54, 14.05, 7.82], [8.68, 14.17, 11.37], [10.45, 2.0, 9.83], [0.35, 10.91, 1.12], [7.61, 1.55, 7.85], [12.63, 9.23, 3.85], [11.74, 6.97, 0.7], [8.71, 4.09, 8.43], [2.38, 6.36, 4.12], [7.76, 2.44, 13.88], [8.87, 0.97, 1.24], [13.96, 7.25, 2.4], [13.68, 13.7, 4.4]]}}, "density": {"method": "The volume that VASP's r²SCAN+rVV10 gave after the learned potential's quench.", "known_error": "It was about 4% under the measured density in 32 chalcogenide glasses and films.", "g_per_cm3": 5.33}, "thermal_conductivity": {"method": "Calculated by the harmonic theory of Allen and Feldman, in r²SCAN+rVV10 without spin, by our plane-wave PAW DFT code. That relaxed the cell's atoms again at its volume, to 0.003 eV/Å, and found its force constants by perturbation theory, at 300 eV and Γ. They were interpolated to 4×4×4 wavevectors. The long-ranged forces of the Born charges are left out in this cell, where the filled and empty levels at that k-point, which may be a defect's, lie within 0.5 eV, and the levels there are smeared by 0.05 eV. A mode's diffusivity sums its couplings to the others by the heat flux, and we gave that sum's delta function a Gaussian's standard deviation of 0.3 meV, which is four spacings of the lower half of the modes. The modes have Bose–Einstein statistics, and the structure is frozen at every temperature. Anharmonicity, the long free paths of sound waves, any electrons' heat and a film's interfaces are left out.", "known_error": "It usually reads low, and it failed its check on changes. For about 35 chalcogenide glasses and films at room temperature, it gave a median of about 0.75 of the measured value, and 0.6 to 1.15 for eight in ten. Most bulk selenides read about 0.7, as did Ge₂Sb₂Te₅, the best-measured film, while one laboratory's films and two Te-rich glasses mostly read high. It followed the changes among bulk Ge–Ga–Se glasses, but among like tellurides it did worse than assuming none. Other temperatures are unchecked, and many such glasses soften or crystallise below 600 K.", "at_300_k_w_per_m_k": 0.137, "along_x_y_and_z_at_300_k_w_per_m_k": [0.139, 0.149, 0.123], "by_temperature_w_per_m_k": {"100 K": 0.129, "150 K": 0.134, "200 K": 0.136, "250 K": 0.136, "300 K": 0.137, "400 K": 0.137, "500 K": 0.138, "600 K": 0.138}}, "run_times": ["r²SCAN+rVV10 relaxation, perturbation theory and Allen–Feldman sums in our DFT code (100 atoms): 1,223 s on 16 vCPUs (AMD EPYC)."]}